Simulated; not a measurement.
{"formula": "SrSnTe2", "space_group": "R-3m", "property": "phonon spectrum", "method": {"name": "harmonic phonons by finite displacements in r²SCAN+rVV10", "program": "The DFT code for the forces and phonopy 4.13 for the interpolation, with our own scripts for the force constants and sums", "known_error": "In our tests of r²SCAN on insulators without moments, the highest optical frequency at Γ, without any longitudinal shift, was typically 1.3% from the measured one (91 crystals) and the entropy at 298 K 1.2% (62), with nine in ten within about 6 and 4%, but one soft polar mode was 30% too low."}, "notes": ["The force constants are from frozen waves at 8 distinct wavevectors, on a superlattice that is at least 18 Å across.", "The LO–TO splitting is from Born charges and ε∞ found by perturbation theory with r²SCAN.", "The optical frequencies at Γ are without the shift of the longitudinal modes.", "The sums over the modes are given whether or not the crystal survives to each temperature, and leave out anharmonicity and thermal expansion.", "An instability between the calculated wavevectors could be missed, as could a weak one to a uniform strain.", "The Debye temperature is that of a Debye spectrum with the same mean frequency, and can lie far from the usual one, which rests on the sound waves.", "The dispersion's lines are in the reciprocal axes of the conventional cell, and run from Γ up to the wave that doubles the primitive cell. A point with * is interpolated, which is least sure for the lowest branches, and can make a real mode imaginary. At ζ = 0 the longitudinal modes have their shift for that direction.", "Wavevectors q are in the reciprocal axes of the conventional cell.", "The values leave out spin–orbit coupling.", "The remaining notes are on the crystal's structure and ground state.", "The gap in r²SCAN+rVV10 is typically 20 to 30% too narrow, by our tests.", "With spin–orbit coupling a gap in r²SCAN+rVV10 is usually too narrow, so it needn't be nearer the real one than the gap without."], "structure": {"cell": {"a": 4.603, "c": 22.794}, "sites": [["Sr", "3a", 0, 0, 0], ["Sn", "3b", 0, 0, 0.5], ["Te", "6c", 0, 0, 0.2462]], "relaxed_in": "r²SCAN+rVV10", "starting_structure": "a calculated one from the Alexandria database"}, "values": {"has_imaginary_modes": false, "highest_frequency_cm-1": 160, "optical_frequencies_at_gamma_cm-1": [53, 53, 94, 94, 107, 110, 112, 112, 137], "highest_longitudinal_frequency_at_gamma_cm-1": 160, "frequencies_at_zone_boundary_cm-1": {"q = (0, 0, 3/2)": [39, 39, 61, 61, 66, 75, 76, 76, 118, 118, 141, 159], "q = (0, 1/2, 1)": [41, 43, 51, 54, 64, 91, 91, 105, 105, 115, 117, 141], "q = (1/2, 0, 1/2)": [47, 51, 66, 70, 74, 76, 84, 84, 109, 119, 124, 137]}, "dispersion_cm-1": {"(ζ, 0, 0)": {"ζ = 0": [0, 0, 0, 53, 80, 94, 94, 107, 110, 112, 137, 153], "ζ = 3/8*": [46, 56, 61, 65, 73, 74, 78, 91, 112, 120, 122, 140], "ζ = 3/4": [33, 33, 49, 50, 75, 93, 93, 108, 109, 113, 124, 127], "ζ = 9/8*": [33, 38, 55, 60, 65, 76, 84, 97, 112, 117, 135, 152], "ζ = 3/2": [41, 43, 51, 54, 64, 91, 91, 105, 105, 115, 117, 141]}, "(ζ, ζ, 0)": {"ζ = 0": [0, 0, 0, 53, 80, 94, 94, 107, 110, 112, 137, 153], "ζ = 1/6*": [38, 46, 60, 62, 75, 75, 93, 95, 107, 116, 125, 143], "ζ = 1/4": [46, 50, 55, 58, 76, 89, 92, 97, 106, 116, 119, 131], "ζ = 1/3*": [47, 58, 62, 64, 77, 87, 88, 90, 100, 118, 128, 130], "ζ = 1/2": [41, 43, 51, 54, 64, 91, 91, 105, 105, 115, 117, 141]}, "(0, 0, ζ)": {"ζ = 0": [0, 0, 0, 53, 53, 94, 94, 110, 112, 112, 133, 160], "ζ = 3/8*": [15, 15, 20, 53, 53, 92, 92, 106, 113, 113, 135, 160], "ζ = 3/4*": [28, 28, 38, 54, 54, 87, 87, 96, 115, 115, 139, 159], "ζ = 9/8*": [36, 36, 55, 57, 57, 80, 80, 84, 117, 117, 141, 159], "ζ = 3/2": [39, 39, 61, 61, 66, 75, 76, 76, 118, 118, 141, 159]}}, "density_of_states": {"bin_width_cm-1": 10, "percent_of_modes": [0, 0, 1, 3, 10, 13, 8, 9, 11, 10, 7, 10, 8, 6, 2, 1]}, "mean_frequency_cm-1": 86, "mean_frequency_by_element_cm-1": {"Sr": 106, "Sn": 70, "Te": 84}, "debye_temperature_of_the_mean_frequency_K": 165, "widest_gap_cm-1": 0, "zero_point_energy_meV_per_atom": 16.0, "vibrational_free_energy_meV_per_atom": {"50 K": 14, "100 K": 5, "200 K": -28, "298 K": -73, "600 K": -256, "1000 K": -559}, "vibrational_entropy_J_per_K_mol_atoms": {"50 K": 10.0, "100 K": 23.2, "200 K": 39.2, "298 K": 48.9, "600 K": 66.2, "1000 K": 78.9}, "isochoric_heat_capacity_J_per_K_mol_atoms": {"50 K": 15.4, "100 K": 21.8, "200 K": 24.1, "298 K": 24.5, "600 K": 24.8, "1000 K": 24.9}, "isochoric_specific_heat_at_298_K_J_per_g_K": 0.213, "mean_on_site_force_constant_N_per_m": {"Sr": 63, "Sn": 39, "Te": 58}, "rms_displacement_along_one_axis_at_298_K_Å": {"Sr": 0.112, "Sn": 0.138, "Te": 0.109}, "rms_displacement_along_one_axis_at_0_K_Å": {"Sr": 0.046, "Sn": 0.049, "Te": 0.042}, "rms_displacement_by_axis_at_298_K_Å": {"Sr": {"c": 0.115, "perpendicular to c": 0.11}, "Sn": {"c": 0.135, "perpendicular to c": 0.139}, "Te": {"c": 0.106, "perpendicular to c": 0.111}}}, "ground_state": {"method": "r²SCAN+rVV10", "program": "dft", "energy_above_hull_meV_per_atom": 60, "magnetic_order": "none"}, "notes_on_the_results": {"notes": ["The zone's boundary is listed only where a wave doubles the cell. The softest mode there has 82% of its kinetic energy on Sn and 18% on Te, and moves the atoms mostly perpendicular to c. Sn moves furthest.", "The spectrum has no gap wider than 6 cm⁻¹.", "The remaining notes are on the crystal's structure and ground state.", "Another structure of this formula, one from OQMD in space group P4/mmm, lies 29 meV per atom below the crystal."]}, "run_times": {"this_property": ["r²SCAN+rVV10 single point, 7 runs (4 atoms, 256 k-points): 15 to 37 s each on 4 vCPUs (Intel Xeon), summing to 3.9 min.", "r²SCAN+rVV10 single point, 27 runs: from 11 s (8 atoms, 128 k-points) to 61 s (16 atoms, 64 k-points) on 16 vCPUs (Intel Xeon), summing to 13 min.", "r²SCAN DFPT permittivity and Born charges with their ground state (4 atoms, 196 k-points, further k-points of its own for the field's response): 57 s on 4 vCPUs (Intel Xeon).", "phonopy, phonon spectrum and thermal properties from given force constants (4 atoms): 2 s on 4 vCPUs (AMD EPYC).", "phonopy, phonon density of states from given force constants (4 atoms): 2 s on 4 vCPUs (AMD EPYC).", "phonopy, phonon dispersion from given force constants (4 atoms): 1 s on 4 vCPUs (AMD EPYC).", "Together these used 3.9 vCPU-hours."]}}